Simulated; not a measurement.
{"formula": "CaSO3", "space_group": "P2_1/m", "property": "effective masses", "method": {"name": "r²SCAN without spin–orbit coupling or phonons, as the bare bands' conductivity masses, averaged over each edge's carriers at 300 K", "program": "The DFT code and BoltzTraP2 26.3.1", "known_error": "We have no test on bands as narrow as its holes', whose masses depend strongly on the functional, and whose real carriers often hop as small polarons, while in our tests the electrons' masses of 12 semiconductors were 8% off HSE06's."}, "notes": ["A carrier's mass is the harmonic mean over directions.", "The distance to the next band is the least at one k-point, among the states within 0.1 eV of the edge.", "Coordinates of k are in the reciprocal axes of the conventional cell.", "The remaining notes are on the crystal's structure and ground state.", "The gap in r²SCAN is typically 20 to 30% too narrow, by our tests."], "structure": {"cell": {"a": 4.257, "b": 5.115, "c": 5.99, "beta": 105.99}, "sites": [["Ca", "2e", 0.1559, 0.25, 0.2827], ["S", "2e", 0.4247, 0.25, 0.8324], ["O", "2e", 0.7983, 0.25, 0.8818], ["O", "4f", 0.3139, 0.015, 0.6705]], "relaxed_in": "r²SCAN", "starting_structure": "a calculated one from the Open Quantum Materials Database"}, "values": {"electron_mass_mₑ": 1.1, "electron_masses_by_direction_mₑ": {"at 24° from [101]": 0.82, "along b": 1.1, "at 4° from [10−1]": 1.6}, "electron_density_of_states_mass_mₑ": 1.7, "effective_density_of_conduction_states_at_300_K_per_cm3": 5.8e+19, "conduction_bottom_at": "near k = (0.5, 0.3, −0.5)", "distance_to_the_next_conduction_band_eV": 0.19, "hole_mass_mₑ": 3.2, "hole_masses_by_direction_mₑ": {"along a": 1.6, "normal to the ab plane": 5.9, "along b": 6.9}, "hole_density_of_states_mass_mₑ": 5.5, "effective_density_of_valence_states_at_300_K_per_cm3": 3.2e+20, "valence_top_at": "near k = (0.5, 0.3, −0.5)", "distance_to_the_next_valence_band_eV": 0.04}, "ground_state": {"method": "r²SCAN", "program": "dft", "energy_above_hull_meV_per_atom": 101, "magnetic_order": "none"}, "notes_on_the_results": {"notes": ["The remaining notes are on the crystal's structure and ground state.", "Another structure of this formula, one built by analogy with a form of CaSeO₃, in space group P2_1/c, lies 17 meV per atom below the crystal."]}, "run_times": {"this_property": ["r²SCAN single point with band energies, 2 runs (10 atoms, 72 k-points): 6 s (bands at 2 k-points) and 10 s (bands at 124 k-points) on 4 vCPUs (AMD EPYC).", "r²SCAN single point with band energies, 4 runs (10 atoms, 72 k-points): from 5 s (bands at 276 k-points) to 10 s (bands at 320 k-points) on 16 vCPUs (AMD EPYC), summing to 28 s.", "BoltzTraP2, band interpolation and Boltzmann transport (10 atoms, 4 bands, 614 irreducible k-points): 11 s on 4 vCPUs (AMD EPYC).", "Together these used 9.3 vCPU-minutes."]}}